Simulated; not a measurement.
{"formula": "Ag4SeF2", "space_group": "Fdd2", "property": "electric field gradients and quadrupole couplings", "method": {"name": "r²SCAN", "program": "dft", "known_error": "In our tests on 74 crystals, 83 quadrupole couplings of various elements lay typically 10% from the measured ones, and within 25% four times in five, though small ones can be far off."}, "notes": ["The gradients are for atoms at rest. Vzz is the tensor's principal value of largest size. A site's number counts its element's sites in the structure's order.", "The remaining notes are on the crystal's structure and ground state.", "r²SCAN puts Cu's and Ag's filled d levels too high, so such a compound's gap is typically 0.6 to 1.1 eV too narrow, and can close."], "caution": "Some of these results are doubtful; see the notes after them.", "structure": {"cell": {"a": 9.685, "b": 13.895, "c": 7.446}, "sites": [["Ag", "16b", 0.0835, 0.0901, 0], ["Ag", "16b", 0.1172, 0.1652, 0.6313], ["Se", "8a", 0, 0, 0.7146], ["F", "16b", 0.1121, 0.0766, 0.3107]], "relaxed_in": "r²SCAN", "starting_structure": "a calculated one from the Alexandria database"}, "values": {"sites": {"Ag1": {"Vzz_1e21_V_per_m2": -5.65, "asymmetry": 0.85, "Vzz_axis": "towards a neighbouring Se"}, "Ag2": {"Vzz_1e21_V_per_m2": -6.46, "asymmetry": 0.31, "Vzz_axis": "at 20° to its shortest bond (to F)"}, "Se": {"Vzz_1e21_V_per_m2": -14.9, "asymmetry": 0.89}, "F": {"Vzz_1e21_V_per_m2": -0.87, "asymmetry": 0.84}}}, "ground_state": {"method": "r²SCAN", "program": "dft", "energy_above_hull_meV_per_atom": 16, "magnetic_order": "none"}, "notes_on_the_results": {"notes": ["By Löwdin's projections, Ag1's d orbitals hold 9.88 electrons, and dxy + dx²−y² − (dxz + dyz)/2 − dz² is +0.04, with z along the axis of Vzz; Ag2's d orbitals hold 9.90 electrons, and dxy + dx²−y² − (dxz + dyz)/2 − dz² is +0.04, with z along the axis of Vzz. These counts move charge from anions to cations, so they compare only between sites with like neighbours, and to about 0.03 electron. A positive imbalance makes Vzz more positive, but uneven p orbitals, which aren't counted, often outweigh it.", "At Se and F, a coarser mesh of k-points may change the gradient by up to a quarter, or by 0.04 × 10²¹ V/m² where it is small.", "Where the asymmetry is near 1, Vzz's sign and axis say little."]}, "run_times": {"this_property": ["r²SCAN single point with electric field gradients, 2 runs (14 atoms): 17 s (384 k-points) and 43 s (972 k-points) on 16 vCPUs (AMD EPYC).", "r²SCAN single point (14 atoms, 384 k-points): 26 s on 16 vCPUs (AMD EPYC).", "Together these used 23 vCPU-minutes."]}}